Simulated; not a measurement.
{"formula": "Ba8PdAu2Zn", "space_group": "P2/m", "property": "relaxed structure and formation energy", "method": {"name": "r²SCAN", "program": "dft", "known_error": "On alloys and other crystals with few anions or none in our tests, it missed measured formation enthalpies by 0.05 eV per atom and volumes by 1.5% on average. Its competing phases and elements may have used any of our builds. Put on one zero, their energies agreed within 0.13 meV per atom in nine of ten, but about one magnetic run in fifty ended in another state."}, "notes": ["A learned potential took the relaxation's first steps, and DFT finished it. No distortion of lower symmetry was looked for, except any that an order of spins or orbitals brings, so the crystal may be unstable against one.", "The values with spin–orbit coupling rest on a further run, with no atom moved and the spins started along c. All the others leave it out.", "The hull is built from a list of measured and predicted phases of these elements, in the same method. Most of those were relaxed by a learned potential and then loosely by DFT, which in a few left the potential's cell as it was.", "In our tests the cohesive energies of 22 transition metals missed by 0.4 eV per atom on average, and a compound carries its elements' errors in proportion.", "The states at the Fermi level are averaged over about 0.1 eV.", "A label such as Ba1 counts that element's sites, in the structure's order.", "The formation energy is relative to bcc Ba, fcc Pd (ferromagnetic in r²SCAN, unlike the real metal; the moments lower that metal by about 10 meV per Pd atom), fcc Au and hcp Zn.", "Our list of phases has no other structure of this formula, so none was compared.", "r²SCAN can give a metal moments that are too large, or that the real one lacks, and can choose the wrong order."], "values": {"formation_energy_eV_per_atom": -0.402, "energy_above_hull_meV_per_atom": 40, "cohesive_energy_eV_per_atom": 2.8, "band_gap_eV": 0.0, "states_at_fermi_level_per_eV_per_atom": 0.73, "unenhanced_sommerfeld_coefficient_mJ_per_K2_per_mol_of_atoms": 1.71, "density_g_per_cm3": 4.68, "volume_Å3_per_atom": 49.21, "magnetic_order": "antiferromagnetic", "kind_of_order_is_decided_in_this_method": true, "net_moment_μB_per_formula_unit": 0.0, "formation_energy_with_spin_orbit_eV_per_atom": -0.4, "band_gap_with_spin_orbit_eV": 0.0, "states_at_fermi_level_with_spin_orbit_per_eV_per_atom": 0.74, "dimensions_of_bonding": 3, "is_polar": false, "nearest_neighbours_Å": {"Ba–Pd": 3.17, "Ba–Au": 3.29, "Ba–Zn": 3.38}, "neighbours": {"Ba1": "1 Pd at 3.26 Å and 2 Au at 3.32 Å", "Ba2": "2 Au at 3.29 Å and 1 Zn at 3.38 Å", "Ba3": "1 Pd at 3.17 Å, 1 Au at 3.31 Å and 1 Zn at 3.38 Å", "Pd": "6 Ba (4 at 3.17 and 2 at 3.26 Å) [octahedron]", "Au": "6 Ba (2 at 3.29, 2 at 3.31 and 2 at 3.32 Å) [octahedron, angles 83 to 95°]", "Zn": "6 Ba at 3.38 Å [octahedron, angles 80 to 100°]"}, "lowest_mixture_of_other_formulas": [{"formula": "Ba3Au", "space_group": "P6_322", "share_of_atoms": 0.667, "formation_energy_eV_per_atom": -0.436, "structure_is_from": "our own calculations"}, {"formula": "Ba2PdZn", "space_group": "R3m", "share_of_atoms": 0.333, "formation_energy_eV_per_atom": -0.456, "structure_is_from": "OQMD"}], "energy_above_that_mixture_meV_per_atom": 40}, "structure": {"cell": {"a": 7.707, "b": 9.752, "c": 7.857, "beta": 90.7}, "sites": [["Ba", "2m", 0.2766, 0, 0.6888], ["Ba", "2n", 0.2854, 0.5, 0.6773], ["Ba", "4o", 0.2169, 0.2354, 0.1806], ["Pd", "1a", 0, 0, 0], ["Au", "2l", 0.5, 0.2472, 0.5], ["Zn", "1b", 0, 0.5, 0]], "relaxed_in": "r²SCAN", "before_relaxation": {"source": "a calculated one from the Alexandria database", "space_group": "P2/m", "cell": {"a": 7.665, "b": 9.798, "c": 7.926, "beta": 90.44}, "sites": [["Ba", "2m", 0.2654, 0, 0.68], ["Ba", "2n", 0.2733, 0.5, 0.67], ["Ba", "4o", 0.2263, 0.2359, 0.1734], ["Pd", "1a", 0, 0, 0], ["Au", "2l", 0.5, 0.2481, 0.5], ["Zn", "1b", 0, 0.5, 0]]}}, "run_times": {"relaxation_and_ground_state": ["The learned potential PET-MAD, first guess at the structure, which DFT may not use (12 atoms): 12 s on 4 vCPUs (Intel Xeon).", "r²SCAN single point, 3 runs (12 atoms): from 22 s (60 k-points, light settings) to 1.7 min (3×3×3 k-mesh, spin-polarised) on 4 vCPUs (AMD EPYC), summing to 2.4 min.", "r²SCAN single point, 14 runs (spin-polarised, light settings): from 41 s (12 atoms, 72 k-points) to 2.7 min (24 atoms, 36 k-points) on 16 vCPUs (AMD EPYC), summing to 15 min.", "r²SCAN relaxation, 6 runs: from 30 s (12 atoms, 150 k-points, 4 steps) to 5.7 min (24 atoms, 80 k-points, spin-polarised, 4 steps) on 16 vCPUs (AMD EPYC), summing to 15 min.", "r²SCAN single point with band energies (24 atoms, 80 k-points, bands at 93 k-points, spin-polarised): 5.4 min on 16 vCPUs (AMD EPYC).", "r²SCAN single point with density of states (24 atoms, 16 k-points, 128-point k-mesh for the density of states, spin-polarised): 1.9 min on 16 vCPUs (AMD EPYC).", "r²SCAN+SOC single point with density of states (24 atoms, 16 k-points, 128-point k-mesh for the density of states): 6.6 min on 16 vCPUs (AMD EPYC).", "Together these used 12 vCPU-hours."]}}